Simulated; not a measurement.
{"formula": "Co2Al9", "space_group": "P2_1/c", "property": "shifts of the vibrations at Γ with pressure", "method": {"name": "harmonic modes at Γ, from force constants by perturbation theory in r²SCAN, in cells with 2% less and more volume, with the shape and atoms relaxed", "program": "The DFT code, with our own scripts for the modes and their slopes", "known_error": "In our only test on a metal, Sb, the slope was nearly twice the measured one, while in 14 insulators without moments, half of 62 measured slopes, all under 10 cm⁻¹ per GPa, were met within 0.4."}, "notes": ["A Grüneisen parameter is −d ln ν/d ln V, and a slope is that times the frequency over the bulk modulus, both at zero pressure and 0 K.", "In our tests, two codes' Grüneisen parameters differed by up to 0.15 for lines above 170 cm⁻¹, and mostly by up to 0.4 for those from 90 to 150, and none under 90 was compared. For a line near 90 cm⁻¹ that pressure softens fast, they were −5.9 and −4.4.", "In our tests on 20 non-magnetic metals in r²SCAN, 1.5 times the k-points along each axis changed the highest line's Grüneisen parameter by 3% or less in 18, and by 10 and 14% in the other two.", "The cell's angles change too, so the axes' changes needn't add up to the volume's.", "The k-points can move a metal's low modes far: in our tests a denser mesh raised one by half in one metal, and made a large imaginary one real in another."], "caution": "Some of these results are doubtful; see the notes after them.", "values": {"highest_mode_slope_cm-1_per_GPa": 5.4, "highest_mode_gruneisen_parameter": 1.37, "least_gruneisen_parameter_of_modes_from_50_cm-1": 0.93, "modes": [{"frequency_cm-1": 95, "symmetry": "Bu", "allowed_in": "infrared", "gruneisen_parameter": 2.3, "slope_cm-1_per_GPa": 1.9, "kinetic_energy_and_motion": "Al 99%"}, {"frequency_cm-1": 124, "symmetry": "Au", "allowed_in": "infrared", "gruneisen_parameter": 1.6, "slope_cm-1_per_GPa": 1.7, "kinetic_energy_and_motion": "Al 88%"}, {"frequency_cm-1": 125, "symmetry": "Ag", "allowed_in": "Raman", "gruneisen_parameter": 1.9, "slope_cm-1_per_GPa": 2.0, "kinetic_energy_and_motion": "Al 85%, Co 15%"}, {"frequency_cm-1": 130, "symmetry": "Bg", "allowed_in": "Raman", "gruneisen_parameter": 2.5, "slope_cm-1_per_GPa": 2.9, "kinetic_energy_and_motion": "Al 86%"}, {"frequency_cm-1": 145, "symmetry": "Au", "allowed_in": "infrared", "gruneisen_parameter": 1.6, "slope_cm-1_per_GPa": 2.0, "kinetic_energy_and_motion": "Al 94%"}, {"frequency_cm-1": 152, "symmetry": "Bu", "allowed_in": "infrared", "gruneisen_parameter": 1.2, "slope_cm-1_per_GPa": 1.6, "kinetic_energy_and_motion": "Al 92%"}, {"frequency_cm-1": 156, "symmetry": "Bg", "allowed_in": "Raman", "gruneisen_parameter": 1.8, "slope_cm-1_per_GPa": 2.4, "kinetic_energy_and_motion": "Al 95%"}, {"frequency_cm-1": 158, "symmetry": "Ag", "allowed_in": "Raman", "gruneisen_parameter": 1.2, "slope_cm-1_per_GPa": 1.7, "kinetic_energy_and_motion": "Al 80%, Co 20%"}, {"frequency_cm-1": 165, "symmetry": "Bg", "allowed_in": "Raman", "gruneisen_parameter": 1.5, "slope_cm-1_per_GPa": 2.2, "kinetic_energy_and_motion": "Al 71%, Co 29%"}, {"frequency_cm-1": 171, "symmetry": "Bu", "allowed_in": "infrared", "gruneisen_parameter": 0.93, "slope_cm-1_per_GPa": 1.4, "kinetic_energy_and_motion": "Al 79%, Co 21%"}, {"frequency_cm-1": 172, "symmetry": "Au", "allowed_in": "infrared", "gruneisen_parameter": 1.32, "slope_cm-1_per_GPa": 2.0, "kinetic_energy_and_motion": "Al 85%"}, {"frequency_cm-1": 183, "symmetry": "Au", "allowed_in": "infrared", "gruneisen_parameter": 2.06, "slope_cm-1_per_GPa": 3.3, "kinetic_energy_and_motion": "Al 95%"}, {"frequency_cm-1": 190, "symmetry": "Ag", "allowed_in": "Raman", "gruneisen_parameter": 1.5, "slope_cm-1_per_GPa": 2.5, "kinetic_energy_and_motion": "Al 71%, Co 29%"}, {"frequency_cm-1": 193, "symmetry": "Au", "allowed_in": "infrared", "gruneisen_parameter": 1.25, "slope_cm-1_per_GPa": 2.1, "kinetic_energy_and_motion": "Al 67%, Co 33%"}, {"frequency_cm-1": 197, "symmetry": "Bu", "allowed_in": "infrared", "gruneisen_parameter": 1.04, "slope_cm-1_per_GPa": 1.8, "kinetic_energy_and_motion": "Al 66%, Co 34%"}, {"frequency_cm-1": 198, "symmetry": "Ag", "allowed_in": "Raman", "gruneisen_parameter": 1.89, "slope_cm-1_per_GPa": 3.2, "kinetic_energy_and_motion": "Al 86%"}, {"frequency_cm-1": 204, "symmetry": "Ag", "allowed_in": "Raman", "gruneisen_parameter": 1.18, "slope_cm-1_per_GPa": 2.1, "kinetic_energy_and_motion": "Al 62%, Co 38%"}, {"frequency_cm-1": 205, "symmetry": "Bg", "allowed_in": "Raman", "gruneisen_parameter": 1.42, "slope_cm-1_per_GPa": 2.5, "kinetic_energy_and_motion": "Al 92%"}, {"frequency_cm-1": 206, "symmetry": "Au", "allowed_in": "infrared", "gruneisen_parameter": 1.33, "slope_cm-1_per_GPa": 2.4, "kinetic_energy_and_motion": "Al 77%, Co 23%"}, {"frequency_cm-1": 219, "symmetry": "Au", "allowed_in": "infrared", "gruneisen_parameter": 1.51, "slope_cm-1_per_GPa": 2.9, "kinetic_energy_and_motion": "Al 65%, Co 35%"}, {"frequency_cm-1": 220, "symmetry": "Bu", "allowed_in": "infrared", "gruneisen_parameter": 2.12, "slope_cm-1_per_GPa": 4.1, "kinetic_energy_and_motion": "Al 89%"}, {"frequency_cm-1": 225, "symmetry": "Bu", "allowed_in": "infrared", "gruneisen_parameter": 1.55, "slope_cm-1_per_GPa": 3.0, "kinetic_energy_and_motion": "Al 90%"}, {"frequency_cm-1": 225, "symmetry": "Bg", "allowed_in": "Raman", "gruneisen_parameter": 1.38, "slope_cm-1_per_GPa": 2.7, "kinetic_energy_and_motion": "Co 60%, Al 40%"}, {"frequency_cm-1": 226, "symmetry": "Bg", "allowed_in": "Raman", "gruneisen_parameter": 1.52, "slope_cm-1_per_GPa": 3.0, "kinetic_energy_and_motion": "Al 90%"}, {"frequency_cm-1": 228, "symmetry": "Ag", "allowed_in": "Raman", "gruneisen_parameter": 1.26, "slope_cm-1_per_GPa": 2.5, "kinetic_energy_and_motion": "Al 63%, Co 37%"}, {"frequency_cm-1": 234, "symmetry": "Ag", "allowed_in": "Raman", "gruneisen_parameter": 2.04, "slope_cm-1_per_GPa": 4.2, "kinetic_energy_and_motion": "Al 85%"}, {"frequency_cm-1": 237, "symmetry": "Bg", "allowed_in": "Raman", "gruneisen_parameter": 1.6, "slope_cm-1_per_GPa": 3.3, "kinetic_energy_and_motion": "Co 56%, Al 44%"}, {"frequency_cm-1": 242, "symmetry": "Au", "allowed_in": "infrared", "gruneisen_parameter": 1.4, "slope_cm-1_per_GPa": 2.9, "kinetic_energy_and_motion": "Al 61%, Co 39%"}, {"frequency_cm-1": 245, "symmetry": "Bu", "allowed_in": "infrared", "gruneisen_parameter": 1.38, "slope_cm-1_per_GPa": 2.9, "kinetic_energy_and_motion": "Al 68%, Co 32%"}, {"frequency_cm-1": 252, "symmetry": "Bg", "allowed_in": "Raman", "gruneisen_parameter": 1.57, "slope_cm-1_per_GPa": 3.4, "kinetic_energy_and_motion": "Al 60%, Co 40%"}, {"frequency_cm-1": 254, "symmetry": "Bu", "allowed_in": "infrared", "gruneisen_parameter": 1.8, "slope_cm-1_per_GPa": 4.0, "kinetic_energy_and_motion": "Al 53%, Co 47%"}, {"frequency_cm-1": 254, "symmetry": "Au", "allowed_in": "infrared", "gruneisen_parameter": 1.48, "slope_cm-1_per_GPa": 3.3, "kinetic_energy_and_motion": "Al 61%, Co 39%"}, {"frequency_cm-1": 256, "symmetry": "Ag", "allowed_in": "Raman", "gruneisen_parameter": 1.28, "slope_cm-1_per_GPa": 2.9, "kinetic_energy_and_motion": "Al 51%, Co 49%"}, {"frequency_cm-1": 260, "symmetry": "Bg", "allowed_in": "Raman", "gruneisen_parameter": 1.45, "slope_cm-1_per_GPa": 3.3, "kinetic_energy_and_motion": "Al 71%, Co 29%"}, {"frequency_cm-1": 260, "symmetry": "Ag", "allowed_in": "Raman", "gruneisen_parameter": 1.47, "slope_cm-1_per_GPa": 3.3, "kinetic_energy_and_motion": "Al 82%, Co 18%"}, {"frequency_cm-1": 269, "symmetry": "Au", "allowed_in": "infrared", "gruneisen_parameter": 1.98, "slope_cm-1_per_GPa": 4.6, "kinetic_energy_and_motion": "Al 94%"}, {"frequency_cm-1": 274, "symmetry": "Ag", "allowed_in": "Raman", "gruneisen_parameter": 1.78, "slope_cm-1_per_GPa": 4.2, "kinetic_energy_and_motion": "Al 82%, Co 18%"}, {"frequency_cm-1": 280, "symmetry": "Au", "allowed_in": "infrared", "gruneisen_parameter": 1.51, "slope_cm-1_per_GPa": 3.7, "kinetic_energy_and_motion": "Al 90%"}, {"frequency_cm-1": 282, "symmetry": "Bu", "allowed_in": "infrared", "gruneisen_parameter": 1.75, "slope_cm-1_per_GPa": 4.3, "kinetic_energy_and_motion": "Al 84%, Co 16%"}, {"frequency_cm-1": 296, "symmetry": "Au", "allowed_in": "infrared", "gruneisen_parameter": 1.52, "slope_cm-1_per_GPa": 3.9, "kinetic_energy_and_motion": "Al 92%"}, {"frequency_cm-1": 296, "symmetry": "Bu", "allowed_in": "infrared", "gruneisen_parameter": 1.77, "slope_cm-1_per_GPa": 4.5, "kinetic_energy_and_motion": "Al 83%, Co 17%"}, {"frequency_cm-1": 299, "symmetry": "Bg", "allowed_in": "Raman", "gruneisen_parameter": 1.58, "slope_cm-1_per_GPa": 4.1, "kinetic_energy_and_motion": "Al 88%"}, {"frequency_cm-1": 299, "symmetry": "Bu", "allowed_in": "infrared", "gruneisen_parameter": 1.41, "slope_cm-1_per_GPa": 3.7, "kinetic_energy_and_motion": "Al 97%"}, {"frequency_cm-1": 304, "symmetry": "Ag", "allowed_in": "Raman", "gruneisen_parameter": 1.62, "slope_cm-1_per_GPa": 4.3, "kinetic_energy_and_motion": "Al 77%, Co 23%"}, {"frequency_cm-1": 305, "symmetry": "Bu", "allowed_in": "infrared", "gruneisen_parameter": 1.62, "slope_cm-1_per_GPa": 4.3, "kinetic_energy_and_motion": "Al 95%"}, {"frequency_cm-1": 305, "symmetry": "Bg", "allowed_in": "Raman", "gruneisen_parameter": 1.48, "slope_cm-1_per_GPa": 3.9, "kinetic_energy_and_motion": "Al 90%"}, {"frequency_cm-1": 315, "symmetry": "Au", "allowed_in": "infrared", "gruneisen_parameter": 1.56, "slope_cm-1_per_GPa": 4.3, "kinetic_energy_and_motion": "Al 89%"}, {"frequency_cm-1": 325, "symmetry": "Ag", "allowed_in": "Raman", "gruneisen_parameter": 1.54, "slope_cm-1_per_GPa": 4.4, "kinetic_energy_and_motion": "Al 97%"}, {"frequency_cm-1": 333, "symmetry": "Bg", "allowed_in": "Raman", "gruneisen_parameter": 1.5, "slope_cm-1_per_GPa": 4.3, "kinetic_energy_and_motion": "Al 95%"}, {"frequency_cm-1": 335, "symmetry": "Bg", "allowed_in": "Raman", "gruneisen_parameter": 1.48, "slope_cm-1_per_GPa": 4.3, "kinetic_energy_and_motion": "Al 94%"}, {"frequency_cm-1": 336, "symmetry": "Ag", "allowed_in": "Raman", "gruneisen_parameter": 1.57, "slope_cm-1_per_GPa": 4.6, "kinetic_energy_and_motion": "Al 94%"}, {"frequency_cm-1": 352, "symmetry": "Au", "allowed_in": "infrared", "gruneisen_parameter": 1.52, "slope_cm-1_per_GPa": 4.7, "kinetic_energy_and_motion": "Al 94%"}, {"frequency_cm-1": 353, "symmetry": "Bu", "allowed_in": "infrared", "gruneisen_parameter": 1.34, "slope_cm-1_per_GPa": 4.1, "kinetic_energy_and_motion": "Al 94%"}, {"frequency_cm-1": 359, "symmetry": "Ag", "allowed_in": "Raman", "gruneisen_parameter": 1.59, "slope_cm-1_per_GPa": 4.9, "kinetic_energy_and_motion": "Al 97%"}, {"frequency_cm-1": 363, "symmetry": "Bu", "allowed_in": "infrared", "gruneisen_parameter": 1.43, "slope_cm-1_per_GPa": 4.5, "kinetic_energy_and_motion": "Al 92%"}, {"frequency_cm-1": 373, "symmetry": "Bg", "allowed_in": "Raman", "gruneisen_parameter": 1.85, "slope_cm-1_per_GPa": 6.0, "kinetic_energy_and_motion": "Al 88%"}, {"frequency_cm-1": 375, "symmetry": "Au", "allowed_in": "infrared", "gruneisen_parameter": 1.47, "slope_cm-1_per_GPa": 4.8, "kinetic_energy_and_motion": "Al 92%"}, {"frequency_cm-1": 382, "symmetry": "Ag", "allowed_in": "Raman", "gruneisen_parameter": 1.58, "slope_cm-1_per_GPa": 5.3, "kinetic_energy_and_motion": "Al 88%"}, {"frequency_cm-1": 388, "symmetry": "Bu", "allowed_in": "infrared", "gruneisen_parameter": 1.57, "slope_cm-1_per_GPa": 5.3, "kinetic_energy_and_motion": "Al 90%"}, {"frequency_cm-1": 396, "symmetry": "Bg", "allowed_in": "Raman", "gruneisen_parameter": 1.34, "slope_cm-1_per_GPa": 4.6, "kinetic_energy_and_motion": "Al 96%"}, {"frequency_cm-1": 402, "symmetry": "Au", "allowed_in": "infrared", "gruneisen_parameter": 1.56, "slope_cm-1_per_GPa": 5.5, "kinetic_energy_and_motion": "Al 94%"}, {"frequency_cm-1": 431, "symmetry": "Au", "allowed_in": "infrared", "gruneisen_parameter": 1.25, "slope_cm-1_per_GPa": 4.7, "kinetic_energy_and_motion": "Al 94%"}, {"frequency_cm-1": 456, "symmetry": "Bu", "allowed_in": "infrared", "gruneisen_parameter": 1.37, "slope_cm-1_per_GPa": 5.4, "kinetic_energy_and_motion": "Al 95%"}], "bulk_modulus_GPa": 115, "percent_change_of_axes_for_1_percent_of_volume": {"a": 0.35, "b": 0.31, "c": 0.33}}, "structure": {"cell": {"a": 6.144, "b": 6.234, "c": 8.473, "beta": 95.11}, "sites": [["Co", "4e", 0.2636, 0.1179, 0.8335], ["Al", "2a", 0, 0, 0], ["Al", "4e", 0.0874, 0.71, 0.2296], ["Al", "4e", 0.216, 0.1141, 0.5435], ["Al", "4e", 0.3905, 0.6915, 0.4972], ["Al", "4e", 0.4068, 0.0362, 0.267]], "relaxed_in": "r²SCAN", "starting_structure": "a calculated one from the Materials Project"}, "ground_state": {"method": "r²SCAN", "program": "dft", "energy_above_hull_meV_per_atom": 0, "magnetic_order": "none"}, "notes_on_the_results": {"notes": ["If it's really a metal, free electrons largely hide the infrared lines.", "A separate calculation of its harmonic spectrum, by frozen waves, found no imaginary mode at its own wavevectors."]}, "run_times": {"this_property": ["r²SCAN relaxation in a fixed cell, 2 runs (22 atoms, 280 k-points): 4 s (4 steps) and 4 s (5 steps) on one H100 GPU.", "r²SCAN relaxation in a fixed cell, 3 runs (22 atoms, 280 k-points): from 36 s to 59 s (both of those: 4 steps) on 16 vCPUs, summing to 2.3 min.", "r²SCAN relaxation in a fixed cell, 2 runs (22 atoms, 280 k-points, 2 steps): 27 to 29 s each on 16 vCPUs (AMD EPYC).", "r²SCAN DFPT Γ-point phonons with their ground state, 3 runs (22 atoms, 280 k-points): 60 to 72 min each on 16 vCPUs (AMD EPYC), summing to 3.2 h.", "Together these used 52 vCPU-hours and 8 s of an H100."]}}